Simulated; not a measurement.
{"material": "amorphous Ti₉₂Pb₈ oxide", "nominal_atomic_percent": {"O": 65.75, "Pb": 2.74, "Ti": 31.51}, "how_its_cells_were_made": "The learned potential PET-MAD-S 1.6 cooled 6 melts of about 100 atoms (starting temperature 2800 to 3200 K) at 61 to 71 K/ps, with its pressure corrected to DFT's, to 45% of their starting temperature, and then to 300 K in a few ps. VASP, in r²SCAN+rVV10 without spin, then relaxed each glass's atoms and volume at 0 K. Springs kept the hot anions from pairing. So fast a quench leaves more disorder than a real glass has, and the composition may really crystallise or unmix.", "cells": 5, "density": {"method": "The volume that VASP's r²SCAN+rVV10 gave after the learned potential's quench.", "known_error": "It was 4% from the measured density (root mean square) in 45 oxide glasses and dense films.", "g_per_cm3": 4.4}, "thermal_conductivity": {"method": "Calculated by the harmonic theory of Allen and Feldman, in r²SCAN+rVV10 without spin, by our plane-wave PAW DFT code. That relaxed each cell's atoms again at its volume, to 0.003 eV/Å, and found its force constants by perturbation theory, at 500 eV and Γ. They were interpolated to 4×4×4 wavevectors, with the long-ranged forces of the Born charges. A mode's diffusivity sums its couplings to the others by the heat flux, and we gave that sum's delta function a Gaussian's standard deviation of 1.2 meV, which is four spacings of the lower half of the modes. The modes have Bose–Einstein statistics, and the structure is frozen at every temperature. Anharmonicity, the long free paths of sound waves, any electrons' heat and a film's interfaces are left out.", "known_error": "It usually reads low, and it failed its check on films. For about 55 bulk oxide glasses at room temperature, it gave a median 0.8 of the measured value, and 0.65 to 1.1 for eight in ten. About a quarter of those were measured as diffusivities, which we multiplied by our own heat capacities. For 19 oxide and nitride films the median was 0.8 too, but that range was 0.5 to 1.6, and it predicted the changes between one laboratory's films no better than assuming none. In–Zn and In–Ga–Zn oxides read 0.45 to 0.75, and no oxide of Hf or Zr could be checked. Other temperatures are nearly unchecked, and the cold values can be much lower still, as Si₃N₄'s was at 100 K.", "numerical_tests": "In tests on three to fourteen oxide cells each, other k-points, a higher cutoff or HSE06 moved the value at 300 K by under 2%. Twice the atoms moved Al₂O₃'s by 2%, and SiO₂'s by −1 ± 8%. VASP's force constants, with our own sum, agreed within 3% in two cells.", "cautions": ["Some of these results are doubtful; see the notes after them."], "at_300_k_w_per_m_k": 1.09, "its_standard_error_over_the_cells": 0.01, "by_cell_at_300_k_w_per_m_k": {"1": 1.12, "2": 1.06, "3": 1.07, "4": 1.12, "5": 1.06}, "thermal_diffusivity_at_300_k_mm2_per_s": 0.419, "by_temperature_w_per_m_k": {"100 K": 0.474, "150 K": 0.708, "200 K": 0.879, "250 K": 1.0, "300 K": 1.09, "400 K": 1.2, "500 K": 1.26, "600 K": 1.3}, "notes_on_the_results": {"cautions": ["In cell 1, some interpolated modes away from Γ are imaginary, and are left out."]}}, "minimum_thermal_conductivity": {"method": "Cahill and Pohl's formula, for comparison, with the speeds of sound from Voigt's averages of VASP's r²SCAN+rVV10 elastic constants. For those a learned potential proposed how the ions follow a strain.", "known_error": "For about 75 oxides and nitrides, the value at 300 K was a median 1.0 times the measured one, and 0.7 to 1.6 for eight in ten. Such cells' Young's moduli average about a fifth under the measured ones, so the speeds are probably a tenth low.", "longitudinal_and_transverse_speeds_km_per_s": [5.74, 3.02], "at_300_k_w_per_m_k": 1.1, "at_high_temperature_w_per_m_k": 1.3}, "thermodynamics": {"method": "Our harmonic sums over the same r²SCAN+rVV10 modes of our DFT code, at constant volume.", "known_error": "They weren't checked against measurements. They leave out anharmonicity, expansion, the glass transition and the configurational entropy.", "heat_capacity_j_per_g_k": {"100 K": 0.218, "150 K": 0.348, "200 K": 0.453, "250 K": 0.532, "300 K": 0.591, "400 K": 0.666, "500 K": 0.709, "600 K": 0.735}, "vibrational_entropy_at_300_k_j_per_k_and_mole_of_atoms": 18.0, "zero_point_energy_mev_per_atom": 72.9}, "vibrations": {"method": "Our sums over the same harmonic r²SCAN+rVV10 modes and Allen–Feldman diffusivities of our DFT code, with the cells pooled. A participation ratio is 1 where all atoms share a mode's energy equally.", "known_error": "They weren't checked against measurements. In four cells of various glasses, VASP's wavenumbers agreed within about 5 cm⁻¹ (root mean square). So small a cell describes the lowest band poorly, and overstates a localised mode's participation ratio.", "columns": ["per cent of the modes", "their mean diffusivity in mm²/s", "per cent of the conductivity at 300 K", "their mean participation ratio at Γ", "per cent of the infrared intensity at Γ, by the Born charges of every cell"], "by_wavenumber_per_cm": {"0 to 50": [1.7, 0.653, 3.6, 0.03, 0.2], "50 to 100": [4.9, 0.54, 8.5, 0.21, 0.9], "100 to 150": [6.7, 0.554, 11.7, 0.42, 2.1], "150 to 200": [8.3, 0.495, 12.5, 0.44, 3.8], "200 to 250": [8.9, 0.465, 12.2, 0.45, 6.5], "250 to 300": [8.8, 0.445, 11.0, 0.47, 9.2], "300 to 350": [8.1, 0.406, 8.8, 0.47, 10.6], "350 to 400": [7.7, 0.371, 7.1, 0.46, 9.5], "400 to 450": [7.6, 0.343, 6.0, 0.43, 12.2], "450 to 500": [7.2, 0.332, 5.2, 0.41, 9.6], "500 to 550": [6.4, 0.304, 3.8, 0.4, 9.7], "550 to 600": [5.9, 0.29, 3.1, 0.36, 8.9], "600 to 650": [4.8, 0.268, 2.1, 0.34, 6.7], "650 to 700": [2.8, 0.228, 0.9, 0.28, 2.4], "700 to 750": [2.5, 0.313, 1.0, 0.31, 1.9], "750 to 800": [2.7, 0.336, 1.0, 0.28, 2.3], "800 to 850": [2.5, 0.313, 0.8, 0.24, 1.6], "850 to 900": [1.8, 0.298, 0.5, 0.15, 1.3], "900 to 950": [0.8, 0.205, 0.1, 0.08, 0.7]}}, "dielectric_response": {"method": "Perturbation theory in r²SCAN+rVV10 by our DFT code, on a shifted 2×2×2 mesh, with the ions' part from the harmonic modes at Γ. One soft mode can dominate that part in a cell, so these are medians over every cell.", "known_error": "These weren't themselves checked against measurements. In 356 oxide cells both constants were a median 2% above those of a method in VASP, whose static constant erred by about 25% against measured oxides. That one was 1.6 to 1.8 times too high for five of nine films with much La or Zr, and only 0.4 to 0.6 of the four highest measured constants, those of Nb₂O₅, SrTa₂O₆, LaLuO₃ and a bismuth borate.", "electronic_dielectric_constant": 5.62, "static_dielectric_constant": 34.3, "mean_born_charges_e": {"O": -2.69, "Pb": 3.52, "Ti": 5.31}}, "notes_on_the_results": {"remarks": ["One melt gave no relaxation. The relaxation stalled."]}, "run_times": ["r²SCAN+rVV10 relaxation, perturbation theory with a field and Allen–Feldman sums in our DFT code, 5 runs (99 to 102 atoms): 505 to 679 s each on 16 vCPUs (AMD EPYC)."]}